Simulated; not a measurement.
{"formula": "Mo3Sb7", "space_group": "Im-3m", "property": "electric field gradients and quadrupole couplings", "method": {"name": "r²SCAN", "program": "dft", "known_error": "In our tests on 74 crystals, 83 quadrupole couplings of various elements lay typically 10% from the measured ones, and within 25% four times in five, though small ones can be far off."}, "notes": ["The gradients are for atoms at rest. Vzz is the tensor's principal value of largest size. A coupling is the size of eQVzz/h, for the isotope's tabulated quadrupole moment Q (Stone, IAEA, INDC(NDS)-0833, 2021). A site's number counts its element's sites in the structure's order.", "Spin–orbit coupling is left out, which can move the gradients at and beside Sb. In our tests it moved some heavy elements' by next to nothing, and Bi's in Bi₂Se₃ by over half."], "caution": "Some of these results are doubtful; see the notes after them.", "values": {"sites": {"Mo": {"Vzz_1e21_V_per_m2": -6.73, "asymmetry": 0.0, "isotope": "95Mo", "quadrupole_coupling_size_MHz": 3.58, "highest_NQR_line_MHz": 1.07}, "Sb1": {"Vzz_1e21_V_per_m2": -7.3, "asymmetry": 0.0, "Vzz_axis": "along ⟨100⟩", "isotope": "121Sb", "quadrupole_coupling_size_MHz": 95.8, "highest_NQR_line_MHz": 28.7}, "Sb2": {"Vzz_1e21_V_per_m2": 24.9, "asymmetry": 0.0, "Vzz_axis": "along ⟨111⟩ (towards a neighbouring Sb)", "isotope": "121Sb", "quadrupole_coupling_size_MHz": 327, "highest_NQR_line_MHz": 98.2}}}, "structure": {"cell": {"a": 9.62}, "sites": [["Mo", "12e", 0.342, 0, 0], ["Sb", "12d", 0.25, 0, 0.5], ["Sb", "16f", 0.1607, 0.1607, 0.1607]], "relaxed_in": "r²SCAN", "starting_structure": "a calculated one from the Materials Project"}, "ground_state": {"method": "r²SCAN", "program": "dft", "energy_above_hull_meV_per_atom": 1, "magnetic_order": "none"}, "notes_on_the_results": {"notes": ["By Löwdin's projections, Sb1's p orbital along the axis of Vzz holds 1.12 electrons, and the two across it 1.10 each on average; Sb2's p orbital along the axis of Vzz holds 0.95 electrons, and the two across it 1.12 each on average. These counts move charge from anions to cations, so they compare only between sites with like neighbours, and to about 0.03 electron. In our tests an imbalance of under 0.2 electron followed the gradient poorly.", "At Mo, a coarser mesh of k-points may change the gradient by up to a quarter, or by 0.04 × 10²¹ V/m² where it is small."]}, "run_times": {"this_property": ["r²SCAN single point with electric field gradients (20 atoms, 8×8×8 k-mesh): 11 s on 16 vCPUs (AMD EPYC).", "r²SCAN single point with electric field gradients (20 atoms, 6×6×6 k-mesh): 20 s on 4 vCPUs (AMD EPYC).", "r²SCAN single point (20 atoms, 6×6×6 k-mesh): 39 s on 4 vCPUs (AMD EPYC).", "Together these used 6.9 vCPU-minutes."]}}